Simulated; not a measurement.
{"formula": "Zr3Mn2Al", "space_group": "P4/mmm", "property": "electric field gradients and quadrupole couplings", "method": {"name": "r²SCAN", "program": "dft", "known_error": "In our tests on 74 crystals, none a known magnet or with a U, 83 quadrupole couplings lay typically 10% from the measured ones, but small ones can be far off, and in four salts with nearly degenerate d orbitals Fe's Mössbauer splittings were mostly 1.6 to 3 times too large."}, "notes": ["The gradients are for atoms at rest. Vzz is the tensor's principal value of largest size. A coupling is the size of eQVzz/h, for the isotope's tabulated quadrupole moment Q (Stone, IAEA, INDC(NDS)-0833, 2021). A site's number counts its element's sites in the structure's order.", "The gradients are those of the magnetic state, whose order, uneven filling of the orbitals or slight distortion can give a site a gradient or an asymmetry that the structure's symmetry forbids. Where it makes a site's atoms differ, the largest is given. An NQR line leaves out the hyperfine field of that order, which would split it.", "The remaining notes are on the crystal's structure and ground state.", "r²SCAN can give a metal moments that are too large, or that the real one lacks, and can choose the wrong order.", "r²SCAN's large moments on Mn made several metals' volumes over 5% too large in our tests."], "caution": "Some of these results are doubtful; see the notes after them.", "values": {"sites": {"Zr1": {"Vzz_1e21_V_per_m2": -1.96, "asymmetry": 0.0, "isotope": "91Zr", "quadrupole_coupling_size_MHz": 8.34, "highest_NQR_line_MHz": 2.5}, "Zr2": {"Vzz_1e21_V_per_m2": 1.25, "asymmetry": 0.0, "isotope": "91Zr", "quadrupole_coupling_size_MHz": 5.3, "highest_NQR_line_MHz": 1.59}, "Mn": {"Vzz_1e21_V_per_m2": -1.06, "asymmetry": 0.0, "isotope": "55Mn", "quadrupole_coupling_size_MHz": 8.45, "highest_NQR_line_MHz": 2.54}, "Al": {"Vzz_1e21_V_per_m2": -2.09, "asymmetry": 0.0, "Vzz_axis": "along c", "isotope": "27Al", "quadrupole_coupling_size_MHz": 7.42, "highest_NQR_line_MHz": 2.23}}}, "structure": {"cell": {"a": 3.068, "c": 12.122}, "sites": [["Zr", "1a", 0, 0, 0], ["Zr", "2g", 0, 0, 0.3314], ["Mn", "2h", 0.5, 0.5, 0.1654], ["Al", "1d", 0.5, 0.5, 0.5]], "relaxed_in": "r²SCAN", "starting_structure": "a guess, made by putting other elements into a known structure and scaling its cell"}, "ground_state": {"method": "r²SCAN", "program": "dft", "energy_above_hull_meV_per_atom": 112, "magnetic_order": "antiferromagnetic"}, "notes_on_the_results": {"notes": ["By Löwdin's projections, Al's p orbital along the axis of Vzz holds 0.92 electrons, and the two across it 0.76 each on average. These counts move charge from anions to cations, so they compare only between sites with like neighbours, and to about 0.03 electron. In our tests an imbalance of under 0.2 electron followed the gradient poorly.", "At Zr1, Zr2 and Mn, a coarser mesh of k-points may change the gradient by up to a quarter, or by 0.04 × 10²¹ V/m² where it is small.", "The remaining notes are on the crystal's structure and ground state.", "The crystal's relaxation moved far from the starting structure."]}, "run_times": {"this_property": ["r²SCAN single point with electric field gradients, 2 runs (6 atoms, spin-polarised): 41 s (1,734 k-points) and 71 s (3,528 k-points) on 16 vCPUs (AMD EPYC).", "r²SCAN single point (6 atoms, 768 k-points, spin-polarised): 67 s on 4 vCPUs (AMD EPYC).", "Together these used 34 vCPU-minutes."]}}